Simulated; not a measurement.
{"material": "amorphous Hf₈₇Al₁₃ oxide", "family": "amorphous high-κ oxides", "design": {"base": "Hf", "second": "Al", "second_percent": 13, "third": null, "third_percent": 0, "fourth": null, "fourth_percent": 0, "nitrogen": 0}, "nominal_atomic_percent": {"Al": 4.43, "Hf": 29.64, "O": 65.93}, "method": "One cell of this glass, which learned potentials quenched from the melt and DFT then relaxed. One cell's values scatter about the glass's. Springs kept the hot anions from pairing. So fast a quench leaves more disorder than a real glass has, and the composition may really crystallise or unmix. VASP then calculated the cells in r²SCAN+rVV10 at one k-point, without spin. A cell counts as relaxed if no force is over 0.15 eV/Å. A learned potential proposes how the ions follow a strain or a field, and directions in which it slides are pinned. That can leave one cell's modulus a fifth too high. The moduli are Voigt's averages, an upper bound. Neighbours are counted within 1.32 times the cation's usual distance to its three nearest anions, and their means are over the cations. The mean bond length averages each kind of bond's median. The formation energy is from the elements' crystals and molecules, whose runs had their own cutoff and k-meshes, with no correction. The electrons' responses are plain r²SCAN's. The spectrum is of independent electrons on a finer mesh, with the empty bands raised by HSE06's shift. Tauc's line is fitted where α is 30,000 to 200,000 per cm, and no gap is given where it ends well below the cells' lowest transitions. The index is at 633 nm, from ε∞ in a finite field, with that spectrum's dispersion.", "check_against_measurements": {"summary": "Against measurements on dense films and bulk glasses of oxides and oxynitrides, this method's mean error, and its root-mean-square error in a change, were: density 1% low and 5% (45 cases); Young's modulus 18% low and 21% (29 cases); index 1% high and 3% (34 cases); dielectric constant κ 3% low and 37% (76 cases); Tauc gap 13% low and 23% (31 cases, and 1 with no value). Over amorphous materials of all sorts, they were 1% high and 2% for 50 bond lengths, and 1% high and 13% for 53 coordination numbers. No formation energy or thermal conductivity was compared.", "properties": {"density": {"bar": "met", "least_change_taken_as_resolved": "12%"}, "Young's modulus": {"bar": "missed, with an error in a change of 21% (23% among films), against a bar of 11% and 64% for predicting no change", "least_change_taken_as_resolved": "26%"}, "refractive index": {"bar": "missed, with an error in a change of 4.1% among films, against a bar of 3.5% and 19% for predicting no change", "least_change_taken_as_resolved": "7%"}, "dielectric constant κ": {"bar": "missed, with an error in a change of 37% (45% among films), against a bar of 15% and 90% for predicting no change", "least_change_taken_as_resolved": "57%"}, "Tauc gap": {"bar": "missed, with an error in a change of 23%, against a bar of 9% and 39% for predicting no change", "least_change_taken_as_resolved": "26%"}, "mean bond length": {"bar": "missed, with an error in a change of 2.7% among films, against a bar of 2% and 22% for predicting no change", "least_change_taken_as_resolved": "4%"}, "mean coordination number": {"bar": "missed, with an error in a change of 13% (15% among films), against a bar of 10% and 69% for predicting no change", "least_change_taken_as_resolved": "17%"}}}, "atoms_in_the_cell": {"Al": 4, "Hf": 29, "O": 64}, "density_g_per_cm3": 8.666, "youngs_modulus_gpa": 144.737, "mean_coordination": 6.212, "mean_bond_length_angstrom": 2.084, "formation_energy_ev_per_atom": -3.638, "static_dielectric_constant": 16.55, "refractive_index": 2.03, "tauc_gap_ev": 5.401, "bulk_modulus_gpa": 114.954, "shear_modulus_gpa": 56.093, "electronic_dielectric_constant": 4.007, "hse06_gap_between_levels_at_gamma_ev": 4.986, "failures": [], "structure_from_the_learned_potential": {"cubic_cell_side_angstrom": 10.695, "positions_angstrom": {"Al": [[2.891, 3.596, 10.545], [9.744, 10.257, 1.806], [7.368, 7.274, 8.718], [2.3, 10.106, 3.426]], "Hf": [[5.519, 6.644, 3.622], [2.796, 2.798, 7.69], [8.239, 5.687, 6.187], [4.895, 10.103, 2.218], [0.414, 2.389, 2.675], [1.739, 0.474, 0.066], [5.365, 5.066, 7.932], [7.31, 4.556, 10.561], [0.457, 4.243, 5.372], [7.101, 7.717, 1.274], [5.486, 8.425, 6.637], [10.157, 7.81, 7.43], [2.426, 6.381, 8.907], [3.202, 3.863, 2.593], [7.469, 9.925, 9.468], [8.462, 1.362, 4.609], [2.102, 9.752, 6.947], [10.375, 1.078, 7.63], [4.318, 9.569, 9.58], [6.014, 2.547, 2.039], [2.968, 6.179, 5.692], [3.02, 7.001, 1.537], [6.486, 1.957, 7.933], [10.234, 7.665, 0.469], [5.901, 3.453, 5.23], [8.105, 8.687, 4.167], [10.313, 4.728, 8.62], [9.039, 1.8, 10.596], [8.368, 4.847, 2.888]], "O": [[0.23, 9.574, 0.456], [8.119, 8.034, 10.251], [3.7, 0.453, 3.345], [9.045, 7.603, 5.626], [2.904, 5.059, 0.941], [5.761, 0.401, 8.98], [8.979, 10.398, 3.586], [1.778, 3.361, 3.915], [1.028, 0.22, 2.435], [4.571, 4.877, 5.952], [5.986, 8.535, 8.679], [8.528, 6.011, 0.904], [3.283, 7.633, 10.237], [7.459, 2.987, 3.658], [6.353, 0.697, 2.536], [3.651, 5.765, 3.386], [6.319, 6.035, 9.579], [7.265, 2.522, 0.468], [10.5, 3.138, 7.34], [1.832, 2.636, 1.219], [1.723, 1.177, 7.031], [9.062, 3.773, 9.836], [2.704, 2.107, 9.546], [9.299, 4.866, 4.694], [4.072, 9.631, 7.388], [4.328, 2.996, 1.04], [4.468, 7.573, 5.101], [9.036, 8.551, 1.994], [5.958, 9.299, 0.387], [4.671, 2.584, 7.071], [0.251, 6.983, 9.263], [10.183, 2.394, 4.528], [1.029, 6.997, 1.467], [9.646, 1.378, 1.748], [2.098, 4.467, 6.731], [3.174, 8.726, 2.579], [7.099, 4.093, 6.903], [3.683, 4.525, 9.011], [1.736, 7.538, 7.149], [8.304, 1.129, 8.683], [6.241, 8.692, 3.069], [8.473, 10.572, 0.327], [6.708, 5.257, 4.591], [6.824, 9.309, 5.548], [6.176, 3.519, 9.132], [8.678, 6.116, 8.286], [10.362, 5.666, 6.784], [9.169, 0.591, 6.23], [6.622, 4.578, 1.786], [9.958, 3.938, 2.163], [0.117, 1.281, 9.689], [2.352, 10.069, 9.194], [1.361, 4.617, 9.506], [4.005, 6.683, 7.652], [1.334, 5.886, 4.7], [6.808, 1.709, 5.889], [8.457, 8.759, 8.045], [1.894, 9.639, 5.042], [7.67, 6.85, 3.186], [6.596, 6.717, 7.025], [4.762, 3.164, 3.63], [5.236, 6.885, 1.621], [3.696, 10.608, 0.555], [0.17, 9.706, 7.561]]}}, "structure_relaxed_by_dft": {"cubic_cell_side_angstrom": 10.652, "positions_angstrom": {"Al": [[2.836, 3.638, 10.469], [9.446, 10.106, 1.737], [7.354, 7.285, 8.653], [2.437, 10.141, 3.474]], "Hf": [[5.48, 6.562, 3.602], [2.811, 2.796, 7.671], [8.203, 5.635, 6.135], [4.969, 10.036, 2.226], [0.459, 2.324, 2.658], [1.776, 0.518, 0.145], [5.35, 5.092, 7.885], [7.249, 4.524, 10.505], [0.45, 4.196, 5.359], [7.017, 7.588, 1.194], [5.443, 8.417, 6.598], [10.117, 7.772, 7.378], [2.427, 6.378, 8.897], [3.169, 3.907, 2.534], [7.455, 9.925, 9.409], [8.415, 1.296, 4.551], [2.079, 9.761, 6.954], [10.304, 1.082, 7.689], [4.311, 9.568, 9.558], [5.955, 2.515, 2.039], [2.927, 6.172, 5.679], [2.985, 7.02, 1.541], [6.527, 1.99, 7.91], [10.166, 7.584, 0.472], [5.844, 3.397, 5.219], [8.061, 8.548, 4.114], [10.267, 4.716, 8.589], [9.061, 1.904, 0.099], [8.328, 4.738, 2.835]], "O": [[0.175, 9.509, 0.624], [8.117, 8.024, 10.185], [3.939, 0.377, 3.547], [8.998, 7.529, 5.599], [2.951, 5.115, 0.863], [5.764, 0.433, 8.937], [8.977, 10.232, 3.6], [1.754, 3.383, 3.872], [1.429, 0.465, 2.364], [4.558, 4.871, 5.933], [5.973, 8.531, 8.628], [8.515, 5.949, 0.865], [3.264, 7.648, 10.208], [7.401, 2.945, 3.64], [6.452, 0.669, 2.508], [3.567, 5.778, 3.369], [6.315, 6.071, 9.567], [7.19, 2.5, 0.452], [10.461, 3.124, 7.306], [1.772, 2.81, 1.174], [1.716, 1.189, 7.046], [8.968, 3.753, 9.724], [2.715, 2.103, 9.526], [9.293, 4.853, 4.597], [4.047, 9.633, 7.369], [4.284, 2.984, 1.026], [4.454, 7.529, 5.073], [8.857, 8.428, 1.957], [5.94, 9.228, 0.377], [4.675, 2.569, 7.028], [0.248, 6.935, 9.231], [10.112, 2.405, 4.455], [0.986, 6.893, 1.487], [9.663, 1.191, 1.877], [2.098, 4.45, 6.696], [3.176, 8.747, 2.557], [7.07, 4.053, 6.887], [3.658, 4.532, 8.94], [1.719, 7.525, 7.13], [8.317, 1.17, 8.693], [6.201, 8.568, 3.047], [8.376, 10.601, 0.347], [6.688, 5.196, 4.601], [6.799, 9.25, 5.483], [6.104, 3.548, 9.094], [8.649, 6.12, 8.217], [10.311, 5.612, 6.743], [9.184, 0.646, 6.194], [6.551, 4.55, 1.786], [9.681, 3.627, 1.833], [0.116, 1.308, 9.765], [2.331, 10.032, 9.219], [1.361, 4.58, 9.477], [3.99, 6.702, 7.625], [1.289, 5.878, 4.693], [6.807, 1.681, 5.871], [8.423, 8.75, 7.975], [1.866, 9.651, 5.034], [7.603, 6.722, 3.124], [6.572, 6.702, 6.982], [4.709, 3.192, 3.602], [5.151, 6.82, 1.607], [3.759, 10.633, 0.585], [0.156, 9.68, 7.587]]}}, "run_times": ["melt and quench on the learned potential PET-MAD-S 1.6, 3 runs (97 to 100 atoms): 3,828 to 5,581 s each on 4 vCPUs (AMD EPYC, Intel Xeon).", "r²SCAN+rVV10 relaxation in VASP, 6 runs (97 to 102 atoms): 301 to 987 s each on 16 vCPUs (AMD EPYC, Intel Xeon).", "r²SCAN response to a field in VASP, 4 runs (97 to 102 atoms): 856 to 1,935 s each on 16 vCPUs (AMD EPYC, Intel Xeon).", "r²SCAN+rVV10 force constants in VASP, 4 runs (97 to 102 atoms): 521 to 941 s each on 16 vCPUs (AMD EPYC, Intel Xeon).", "r²SCAN+rVV10 elastic constants in VASP, 6 runs (97 to 102 atoms): 749 to 2,275 s each on 16 vCPUs (AMD EPYC, Intel Xeon).", "HSE06 levels in VASP, 4 runs (97 to 102 atoms): 165 to 264 s each on 16 vCPUs (AMD EPYC, Intel Xeon).", "r²SCAN optical spectrum in VASP, 4 runs (97 to 102 atoms): 499 to 755 s each on 16 vCPUs (AMD EPYC, Intel Xeon).", "melt and quench on the learned potential PET-MAD-S 1.6 (with VASP's single points, to correct its pressure), 3 runs (97 to 102 atoms): 5,303 to 9,723 s each on 4 vCPUs (AMD EPYC, Intel Xeon)."]}